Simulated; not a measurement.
{"formula": "AgGaSnSe4", "space_group": "I-4", "property": "band gap under pressure", "method": {"name": "r²SCAN+rVV10, from cells of slightly less and more volume with the shape and atoms relaxed, at 0 K", "program": "dft", "known_error": "In our tests of r²SCAN on nine mostly stiff crystals without moments, the gap's dE/d ln V was on average 1.0 eV from the measured one and its dE/dP 7 meV per GPa, though a soft crystal's error per GPa can be many times that."}, "notes": ["The slopes leave out spin–orbit coupling, which can change them.", "The remaining notes are on the crystal's structure and ground state.", "r²SCAN+rVV10 puts Cu's and Ag's filled d levels too high, so such a compound's gap is typically 0.6 to 1.1 eV too narrow, and can close."], "caution": "Some of these results are doubtful; see the notes after them.", "values": {"gap_slope_with_pressure_meV_per_GPa": null, "gap_slope_with_log_volume_eV": null, "least_direct_gap_slope_with_log_volume_eV": null, "hydrostatic_bulk_modulus_GPa": 34.0}, "structure": {"cell": {"a": 5.834, "c": 10.883}, "sites": [["Ag", "2a", 0, 0, 0], ["Ga", "2b", 0, 0, 0.5], ["Sn", "2c", 0, 0.5, 0.25], ["Se", "8g", 0.2153, 0.2519, 0.6329]], "relaxed_in": "r²SCAN+rVV10", "starting_structure": "a calculated one from the Materials Project"}, "ground_state": {"method": "r²SCAN+rVV10", "program": "dft", "energy_above_hull_meV_per_atom": 10, "band_gap_eV": 1.21, "band_gap_with_spin_orbit_eV": 1.11, "magnetic_order": "none"}, "notes_on_the_results": {"notes": ["With 2% less and more volume (steps of 0.02 in ln V), and the shape and atoms relaxed, the pressure changes by +0.72 and −0.65 GPa, which is a bulk modulus of 34.0 GPa. Each 1% of volume changes a by 0.43% and c by 0.15%.", "The r²SCAN+rVV10 gap changes by −53 meV when squeezed and by +24 meV when stretched. Those make no single slope. The squeezed side alone gives a dE/d ln V of 2.64 eV and the stretched side 1.22, and neither counts as a result.", "The least direct gap changes by −53 meV when squeezed and by +24 meV when stretched. Those make no single slope. The squeezed side alone gives a dE/d ln V of 2.64 eV and the stretched side 1.22, and neither counts as a result."]}, "run_times": {"this_property": ["r²SCAN+rVV10 relaxation in a fixed cell, 5 runs (7 atoms, 200 k-points): from 8 s (2 steps) to 15 s (4 steps) on 16 vCPUs (AMD EPYC), summing to 56 s.", "r²SCAN+rVV10 single point with band energies, 3 runs (7 atoms, 4×4×4 k-mesh, bands at 44 k-points): 15 to 19 s each on 4 vCPUs (AMD EPYC), summing to 50 s.", "Together these used 18 vCPU-minutes."]}}